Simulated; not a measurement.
{"formula": "V3B4", "space_group": "Immm", "property": "shifts of the vibrations at Γ with pressure", "method": {"name": "harmonic modes at Γ, from force constants by perturbation theory in r²SCAN, in cells with 2% less and more volume, with the shape and atoms relaxed", "program": "The DFT code, with our own scripts for the modes and their slopes", "known_error": "In our only test on a metal, Sb, the slope was nearly twice the measured one, while in 14 insulators without moments, half of 62 measured slopes, all under 10 cm⁻¹ per GPa, were met within 0.4."}, "notes": ["A Grüneisen parameter is −d ln ν/d ln V, and a slope is that times the frequency over the bulk modulus, both at zero pressure and 0 K.", "In our tests, two codes' Grüneisen parameters differed by up to 0.15 for lines above 170 cm⁻¹, and mostly by up to 0.4 for those from 90 to 150, and none under 90 was compared.", "The k-points can move a metal's low modes far: in our tests a denser mesh raised one by half in one metal, and made a large imaginary one real in another.", "The remaining notes are on the crystal's structure and ground state.", "A real form can lie above another if it is made at high pressure or temperature. DFT can also misrank two forms, as r²SCAN puts rutile above anatase, and hcp Co above bcc."], "caution": "Some of these results are doubtful; see the notes after them.", "values": {"highest_mode_slope_cm-1_per_GPa": 4.4, "highest_mode_gruneisen_parameter": 1.39, "least_gruneisen_parameter_of_modes_from_50_cm-1": 1.13, "modes": [{"frequency_cm-1": 250, "symmetry": "B3g", "allowed_in": "Raman", "gruneisen_parameter": 1.48, "slope_cm-1_per_GPa": 1.3, "kinetic_energy_and_motion": "V 86%"}, {"frequency_cm-1": 251, "symmetry": "B2g", "allowed_in": "Raman", "gruneisen_parameter": 1.45, "slope_cm-1_per_GPa": 1.2, "kinetic_energy_and_motion": "V 90%"}, {"frequency_cm-1": 355, "symmetry": "Ag", "allowed_in": "Raman", "gruneisen_parameter": 1.74, "slope_cm-1_per_GPa": 2.1, "kinetic_energy_and_motion": "V 100%"}, {"frequency_cm-1": 529, "symmetry": "B2g", "allowed_in": "Raman", "gruneisen_parameter": 1.27, "slope_cm-1_per_GPa": 2.3, "kinetic_energy_and_motion": "B 90%"}, {"frequency_cm-1": 569, "symmetry": "B3g", "allowed_in": "Raman", "gruneisen_parameter": 1.52, "slope_cm-1_per_GPa": 3.0, "kinetic_energy_and_motion": "B 88%"}, {"frequency_cm-1": 581, "symmetry": "B3g", "allowed_in": "Raman", "gruneisen_parameter": 1.14, "slope_cm-1_per_GPa": 2.3, "kinetic_energy_and_motion": "B 99%"}, {"frequency_cm-1": 617, "symmetry": "Ag", "allowed_in": "Raman", "gruneisen_parameter": 1.4, "slope_cm-1_per_GPa": 3.0, "kinetic_energy_and_motion": "B 100%"}, {"frequency_cm-1": 749, "symmetry": "B1u", "allowed_in": "infrared", "gruneisen_parameter": 1.13, "slope_cm-1_per_GPa": 2.9, "kinetic_energy_and_motion": "B 100%; stretches B–B"}, {"frequency_cm-1": 861, "symmetry": "B2g", "allowed_in": "Raman", "gruneisen_parameter": 1.36, "slope_cm-1_per_GPa": 4.0, "kinetic_energy_and_motion": "B 100%; stretches B–B"}, {"frequency_cm-1": 910, "symmetry": "Ag", "allowed_in": "Raman", "gruneisen_parameter": 1.39, "slope_cm-1_per_GPa": 4.4, "kinetic_energy_and_motion": "B 100%; stretches B–B"}], "other_modes_as_cm-1_and_gruneisen_parameter": [[274, 1.5], [285, 1.71], [333, 1.59], [514, 1.51], [545, 1.51], [558, 1.28], [585, 1.61], [859, 1.4]], "bulk_modulus_GPa": 290, "percent_change_of_axes_for_1_percent_of_volume": {"a": 0.3, "b": 0.4, "c": 0.3}}, "structure": {"cell": {"a": 2.967, "b": 3.025, "c": 13.155}, "sites": [["V", "2a", 0, 0, 0], ["V", "4j", 0.5, 0, 0.1875], ["B", "4i", 0, 0, 0.4344], ["B", "4j", 0.5, 0, 0.3633]], "relaxed_in": "r²SCAN", "starting_structure": "a calculated one from the Materials Project"}, "ground_state": {"method": "r²SCAN", "program": "dft", "energy_above_hull_meV_per_atom": 6, "magnetic_order": "none"}, "notes_on_the_results": {"notes": ["If it's really a metal, free electrons largely hide the infrared lines.", "A separate calculation of its harmonic spectrum, by frozen waves, found no imaginary mode at its own wavevectors.", "The remaining notes are on the crystal's structure and ground state.", "The crystal lies 6 meV per atom above another structure of this formula, one from our own calculations in space group P-4m2."]}, "run_times": {"this_property": ["r²SCAN relaxation in a fixed cell, 6 runs (7 atoms, 1,600 k-points): from 8 s (3 steps) to 17 s (4 steps) on 16 vCPUs (AMD EPYC), summing to 67 s.", "r²SCAN DFPT Γ-point phonons with their ground state, 3 runs (7 atoms, 1,600 k-points): 7.5 to 16 min each on 16 vCPUs (AMD EPYC), summing to 38 min.", "Together these used 11 vCPU-hours."]}}